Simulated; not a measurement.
{"formula": "C13H14FIN2", "space_group": "P-1", "property": "electric field gradients and quadrupole couplings", "method": {"name": "r²SCAN+rVV10", "program": "dft", "known_error": "In our tests on 74 crystals, 83 quadrupole couplings of various elements lay typically 10% from the measured ones, and within 25% four times in five, though small ones can be far off."}, "notes": ["The gradients are for atoms at rest. Vzz is the tensor's principal value of largest size. A coupling is the size of eQVzz/h, for the isotope's tabulated quadrupole moment Q (Stone, IAEA, INDC(NDS)-0833, 2021). A site's number counts its element's sites in the structure's order.", "Spin–orbit coupling is left out, which can move the gradients at and beside I. In our tests it moved some heavy elements' by next to nothing, and Bi's in Bi₂Se₃ by over half.", "Our tests had no ²H, and no ¹⁴N in a molecule. Where water or a CH₃, NH₃ or NH₄ group turns, a measured coupling is an average, and can be far smaller.", "The remaining notes are on the crystal's structure and ground state.", "In a crystal of molecules, the gap in r²SCAN+rVV10 was typically 35 to 45% narrower than by G₀W₀ in our tests."], "caution": "Some of these results are doubtful; see the notes after them.", "values": {"sites": {"C1": {"Vzz_1e21_V_per_m2": 1.73, "asymmetry": 0.45}, "C2": {"Vzz_1e21_V_per_m2": 2.37, "asymmetry": 0.15}, "C3": {"Vzz_1e21_V_per_m2": 2.87, "asymmetry": 0.15}, "C4": {"Vzz_1e21_V_per_m2": 1.71, "asymmetry": 0.43}, "C5": {"Vzz_1e21_V_per_m2": -2.8, "asymmetry": 0.96}, "C6": {"Vzz_1e21_V_per_m2": -4.42, "asymmetry": 0.93}, "C7": {"Vzz_1e21_V_per_m2": -2.54, "asymmetry": 0.13}, "C8": {"Vzz_1e21_V_per_m2": 2.57, "asymmetry": 0.02}, "C9": {"Vzz_1e21_V_per_m2": 2.46, "asymmetry": 0.16}, "C10": {"Vzz_1e21_V_per_m2": 3.07, "asymmetry": 0.55}, "C11": {"Vzz_1e21_V_per_m2": 2.93, "asymmetry": 0.53}, "C12": {"Vzz_1e21_V_per_m2": 3.08, "asymmetry": 0.13}, "C13": {"Vzz_1e21_V_per_m2": 3.01, "asymmetry": 0.22}, "H1": {"Vzz_1e21_V_per_m2": 2.91, "asymmetry": 0.09, "isotope": "2H", "quadrupole_coupling_size_MHz": 0.201, "highest_NQR_line_MHz": 0.155}, "H2": {"Vzz_1e21_V_per_m2": 2.9, "asymmetry": 0.06, "isotope": "2H", "quadrupole_coupling_size_MHz": 0.2, "highest_NQR_line_MHz": 0.153}, "H3": {"Vzz_1e21_V_per_m2": 2.83, "asymmetry": 0.06, "isotope": "2H", "quadrupole_coupling_size_MHz": 0.195, "highest_NQR_line_MHz": 0.15}, "H4": {"Vzz_1e21_V_per_m2": 2.9, "asymmetry": 0.09, "isotope": "2H", "quadrupole_coupling_size_MHz": 0.201, "highest_NQR_line_MHz": 0.155}, "H5": {"Vzz_1e21_V_per_m2": 2.78, "asymmetry": 0.07, "isotope": "2H", "quadrupole_coupling_size_MHz": 0.192, "highest_NQR_line_MHz": 0.147}, "H6": {"Vzz_1e21_V_per_m2": 2.7, "asymmetry": 0.06, "isotope": "2H", "quadrupole_coupling_size_MHz": 0.187, "highest_NQR_line_MHz": 0.143}, "H7": {"Vzz_1e21_V_per_m2": 2.87, "asymmetry": 0.07, "isotope": "2H", "quadrupole_coupling_size_MHz": 0.199, "highest_NQR_line_MHz": 0.152}, "H8": {"Vzz_1e21_V_per_m2": 2.83, "asymmetry": 0.07, "isotope": "2H", "quadrupole_coupling_size_MHz": 0.196, "highest_NQR_line_MHz": 0.15}, "H9": {"Vzz_1e21_V_per_m2": 2.82, "asymmetry": 0.07, "isotope": "2H", "quadrupole_coupling_size_MHz": 0.195, "highest_NQR_line_MHz": 0.149}, "H10": {"Vzz_1e21_V_per_m2": 2.69, "asymmetry": 0.07, "isotope": "2H", "quadrupole_coupling_size_MHz": 0.186, "highest_NQR_line_MHz": 0.143}, "H11": {"Vzz_1e21_V_per_m2": 2.69, "asymmetry": 0.07, "isotope": "2H", "quadrupole_coupling_size_MHz": 0.186, "highest_NQR_line_MHz": 0.142}, "H12": {"Vzz_1e21_V_per_m2": 2.67, "asymmetry": 0.06, "isotope": "2H", "quadrupole_coupling_size_MHz": 0.184, "highest_NQR_line_MHz": 0.141}, "H13": {"Vzz_1e21_V_per_m2": 2.79, "asymmetry": 0.09, "isotope": "2H", "quadrupole_coupling_size_MHz": 0.193, "highest_NQR_line_MHz": 0.149}, "H14": {"Vzz_1e21_V_per_m2": 2.79, "asymmetry": 0.09, "isotope": "2H", "quadrupole_coupling_size_MHz": 0.193, "highest_NQR_line_MHz": 0.149}, "N1": {"Vzz_1e21_V_per_m2": -10.4, "asymmetry": 0.04, "isotope": "14N", "quadrupole_coupling_size_MHz": 5.14, "highest_NQR_line_MHz": 3.91}, "N2": {"Vzz_1e21_V_per_m2": -7.58, "asymmetry": 0.02, "isotope": "14N", "quadrupole_coupling_size_MHz": 3.75, "highest_NQR_line_MHz": 2.83}, "I": {"Vzz_1e21_V_per_m2": 114, "asymmetry": 0.08, "Vzz_axis": "towards a neighbouring C", "isotope": "127I", "quadrupole_coupling_size_MHz": 1896, "highest_NQR_line_MHz": 568}, "F": {"Vzz_1e21_V_per_m2": 27.2, "asymmetry": 0.17}}}, "structure": {"cell": {"a": 7.305, "b": 9.159, "c": 9.814, "alpha": 75.15, "beta": 85.22, "gamma": 79.27}, "sites": [["C", "2i", 0.0076, 0.1243, 0.3031], ["C", "2i", 0.0396, 0.1782, 0.9062], ["C", "2i", 0.0263, 0.696, 0.3802], ["C", "2i", 0.043, 0.603, 0.7888], ["C", "2i", 0.0811, 0.2559, 0.2285], ["C", "2i", 0.1392, 0.775, 0.1427], ["C", "2i", 0.1553, 0.2571, 0.666], ["C", "2i", 0.1885, 0.195, 0.8087], ["C", "2i", 0.1761, 0.7117, 0.2834], ["C", "2i", 0.1758, 0.8599, 0.6474], ["C", "2i", 0.2243, 0.6016, 0.736], ["C", "2i", 0.3333, 0.3857, 0.1094], ["C", "2i", 0.384, 0.1007, 0.2035], ["H", "2i", -0.0013, 0.4956, 0.8416], ["H", "2i", 0.0604, 0.1301, 1.0178], ["H", "2i", 0.0525, 0.6469, 0.491], ["H", "2i", 0.0917, 0.011, 0.3232], ["H", "2i", 0.2319, 0.9609, 0.5889], ["H", "2i", 0.2457, 0.4585, 0.0245], ["H", "2i", 0.3299, 0.1594, 0.845], ["H", "2i", 0.3183, 0.6762, 0.3174], ["H", "2i", 0.3198, 0.493, 0.7496], ["H", "2i", 0.3371, 0.0192, 0.1551], ["H", "2i", 0.3437, 0.4517, 0.1863], ["H", "2i", 0.3948, 0.0491, 0.3168], ["H", "2i", 0.4719, 0.3543, 0.065], ["H", "2i", 0.5221, 0.1185, 0.1602], ["N", "2i", 0.2588, 0.2469, 0.175], ["N", "2i", 0.294, 0.7263, 0.6659], ["I", "2i", 0.3823, 0.277, 0.5177], ["F", "2i", 0.2851, 0.7919, 0.0483]], "relaxed_in": "r²SCAN+rVV10", "starting_structure": "a measured one from the Crystallography Open Database"}, "ground_state": {"method": "r²SCAN+rVV10", "program": "dft", "energy_above_hull_meV_per_atom": 258, "magnetic_order": "none"}, "notes_on_the_results": {"notes": ["By Löwdin's projections, I's p orbital along the axis of Vzz holds 1.05 electrons, and the two across it 1.93 each on average. These counts move charge from anions to cations, so they compare only between sites with like neighbours, and to about 0.03 electron. In our tests such counts followed large changes of a gradient, but not always those of about 10%.", "Where the asymmetry is near 1, Vzz's sign and axis say little."]}, "run_times": {"this_property": ["r²SCAN+rVV10 single point with electric field gradients (62 atoms, 72 k-points): 17 s on 16 vCPUs (AMD EPYC).", "r²SCAN+rVV10 single point (62 atoms, 72 k-points): 29 s on 16 vCPUs (AMD EPYC).", "Together these used 12 vCPU-minutes."]}}